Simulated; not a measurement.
{"formula": "ZnS", "space_group": "F-43m", "property": "the electronic permittivity and Born charges in a chosen functional, on the same structure", "method": {"name": "the electrons' response, starting from the crystal as relaxed in r²SCAN", "program": "our DFT code", "settings": {"functional": "pbesol"}, "run_in": "PBEsol", "as_run": ["Our DFT code calculated the response to a field by perturbation theory in PBEsol, on the structure from r²SCAN."], "by_quantity": ["birefringence: PBEsol, on the structure from r²SCAN, of the electrons alone, at long wavelengths; in size", "electronic permittivity: PBEsol, on the structure from r²SCAN", "refractive index: PBEsol, on the structure from r²SCAN, of the electrons alone, at long wavelengths"], "in_general": "Perturbation theory in the chosen functional, with no U, gives the electrons' response to a uniform field, with local fields and exchange and correlation. The structure and magnetic order stay the ground state's, so a difference between functionals is the electrons' alone. Against about 20 crystals' measurements, the mean permittivity in PBEsol was typically 10% high, in r²SCAN 4% high and in HSE06 2% off, more at narrow gaps. Our DFT code, or in a repeat VASP, gives the permittivity and the Born charges, and our own scripts impose the crystal's symmetry and the charges' sum rule, and take square roots for the indices."}, "notes": ["Our DFT code calculated the response to a field by perturbation theory in PBEsol, on the structure from r²SCAN."], "values": {"electronic_permittivity_in_PBEsol": 6.1, "refractive_index_in_PBEsol": 2.47, "birefringence_in_PBEsol": 0}, "structure": {"cell": {"a": 5.39}, "sites": [["Zn", "4a", 0, 0, 0], ["S", "4c", 0.25, 0.25, 0.25]], "relaxed_in": "r²SCAN", "starting_structure": "a measured one from the Crystallography Open Database"}, "notes_on_the_results": {"notes": ["Electronic permittivity ε∞, with the ions held: 6.10. Well below the gap and above the vibrations, the mean gives a refractive index of 2.470.", "Born charges in e, as means over directions: Zn +1.97, S −1.97."]}, "run_times": {"this_calculation": ["Our DFT code, PBEsol single point (2 atoms, 7×7×7 k-mesh): 5 s on 4 vCPUs (Intel Xeon).", "Our DFT code, PBEsol DFPT permittivity and Born charges with their ground state (2 atoms, 7×7×7 k-mesh, 8×8×8 k-mesh for the field's response in a reduced basis): 24 s on 4 vCPUs (Intel Xeon).", "Together these used 1.9 vCPU-minutes."]}}